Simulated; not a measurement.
{"formula": "KNa2TlCl6", "space_group": "R3", "property": "band gap", "method": {"name": "HSE06, without phonons or spin–orbit coupling, but for the values that name the coupling", "program": "dft", "known_error": "In our tests on 150 semiconductors to which it gave 1 to 4 eV, HSE06 missed the measured gap by 0.3 eV on average, and was up to about 1 eV too narrow in ionic ones."}, "notes": ["The change that spin–orbit coupling makes to the gap is from HSE06 made self-consistent with it.", "Coordinates of k are in the reciprocal axes of the conventional cell."], "structure": {"cell": {"a": 7.011, "c": 19.037}, "sites": [["K", "3a", 0, 0, 0], ["Na", "3a", 0, 0, 0.1986], ["Na", "3a", 0, 0, 0.7131], ["Tl", "3a", 0, 0, 0.5194], ["Cl", "9b", 0.0233, 0.3447, 0.1142], ["Cl", "9b", 0.0722, 0.715, 0.274]], "relaxed_in": "r²SCAN+rVV10", "starting_structure": "a calculated one from the Alexandria database"}, "values": {"band_gap_eV": 3.75, "gap_type": "indirect, but nearly direct", "valence_top_at": "zone-boundary point k = (0, 0, 1.5)", "conduction_bottom_at": "Γ", "least_direct_gap_eV": 3.77, "least_direct_gap_at": "Γ", "band_gap_with_spin_orbit_eV": 3.73, "least_direct_gap_with_spin_orbit_eV": 3.75}, "ground_state": {"method": "r²SCAN+rVV10", "program": "dft", "energy_above_hull_meV_per_atom": 25, "band_gap_eV": 2.94, "band_gap_with_spin_orbit_eV": 2.92, "magnetic_order": "none"}, "run_times": {"this_property": ["HSE06 single point with band energies, 2 runs (10 atoms): 16 s (16 k-points, bands at 2 k-points) and 18 s (50 k-points, bands at 4 k-points) on 16 vCPUs.", "HSE06+SOC single point with band energies (10 atoms, 16 k-points, bands at 2 k-points): 3.5 min on 16 vCPUs (Intel Xeon).", "Together these used 65 vCPU-minutes."]}}